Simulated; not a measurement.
{"formula": "IrBr2Cl", "space_group": "C2/m", "property": "one free layer's structure and bands, and the energy to peel it off the crystal", "method": {"name": "r²SCAN+rVV10, with HSE06 for the gap that is marked so", "program": "dft", "known_error": "In our tests its exfoliation energies lay within the wide scatter of measurements for three crystals and 35% under the one measurement for a fourth, the gaps of 11 monolayers were on average a fifth narrower than tunnelling spectra give on a substrate (which itself narrows them), and the ionisation energies of three dichalcogenides were within 0.15 eV of the usual values on a substrate, so that with the narrow gaps their affinities came out 0.4 to 0.6 eV too large, while wide-gap BN's ionisation energy was 1.5 eV too small. Those tests were all without HSE06."}, "notes": ["Here k is in the reciprocal vectors of the layer's cell.", "The layer's other figures leave out spin–orbit coupling.", "The shortest contact between the crystal's layers is Br–Br.", "The layer was relaxed with about 14 Å of vacuum between its images, keeping its symmetry, and wasn't tested for distortions or unstable vibrations. Its cell is converged to about 0.3% by its stress, with any steps made between relaxations in fixed cells.", "The space group and the ground state are the bulk crystal's, as are the sizes of the errors in the later notes, though their warnings about the method hold for the layer too.", "The remaining notes are on the crystal's structure and ground state.", "In our tests on compounds of Rh, Ir, Pd, Pt or Au with oxygen or a halogen, the gap in r²SCAN+rVV10 was typically 30 to 50% narrower than HSE06's, which may itself be too wide."], "caution": "Some of these results are doubtful; see the notes after them.", "values": {"exfoliation_energy_meV_per_Å2": 14.4, "exfoliation_energy_meV_per_atom": 61, "exfoliation_energy_from_a_better_stacking_meV_per_Å2": 14.8, "layer_band_gap_eV": 2.16, "layer_gap_is_direct": null, "layer_least_direct_gap_eV": 2.24, "layer_least_direct_gap_at": "k = (0.5, 0)", "layer_band_gap_hse06_eV": 3.19, "layer_band_gap_with_spin_orbit_eV": 2.03, "layer_ionisation_energy_eV": 6.14, "layer_electron_affinity_eV": 3.98, "layer_magnetic_order": "none", "layer_thickness_between_outermost_nuclei_Å": 2.79, "layer_strain_when_freed_percent": 0.0, "layer_spacing_in_the_crystal_Å": 5.92, "shortest_contact_between_layers_Å": 3.7}, "structure": {"free_layer": {"layer_group_in_its_standard_setting": "c2/m11", "cell": {"a": 6.214, "b": 6.214, "gamma": 118.94}, "columns": ["element", "x", "y", "height_Å"], "atoms": [["Ir", 0.1641, 0.8359, 0.0], ["Ir", 0.8359, 0.1641, 0.0], ["Br", 0.1527, 0.5005, -1.394], ["Br", 0.5005, 0.1526, -1.394], ["Br", 0.4995, 0.8474, 1.394], ["Br", 0.8474, 0.4995, 1.394], ["Cl", 0.8572, 0.8572, -1.304], ["Cl", 0.1428, 0.1428, 1.304]], "relaxed_in": "r²SCAN+rVV10"}, "bulk_crystal": {"cell": {"a": 6.313, "b": 10.705, "c": 6.25, "beta": 108.6}, "sites": [["Ir", "4g", 0, 0.1641, 0], ["Br", "8j", 0.2462, 0.3269, 0.2336], ["Cl", "4i", 0.2123, 0, 0.2215]], "relaxed_in": "r²SCAN+rVV10", "starting_structure": "a calculated one from the Open Quantum Materials Database"}}, "ground_state": {"method": "r²SCAN+rVV10", "program": "dft", "energy_above_hull_meV_per_atom": 6, "magnetic_order": "none"}, "notes_on_the_results": {"notes": ["By an estimate from runs of rigid layers, the crystal would gain 0.4 meV/Å² by sliding its layers to another stacking.", "The layer's gap comes out indirect, with its valence top at k = (0.5, 0) and its conduction bottom at a point near k = (0.21, 0.21), but by under 0.1 eV, too little for the method to settle.", "In HSE06, by the DFT code, at the same positions and without spin–orbit coupling, the layer's gap is 3.19 eV, indirect by 0.10 eV. The crystal's gap in HSE06 is 2.94 eV.", "In the DFT code's r²SCAN+rVV10, the layer's gap is 2.03 eV with spin–orbit coupling and 2.16 eV without."]}, "run_times": {"this_property": ["r²SCAN+rVV10 single point, 11 runs (8 atoms): from 10 s (80 k-points) to 15 s (16 k-points, cell with vacuum) on 4 vCPUs (Intel Xeon), summing to 2.2 min.", "r²SCAN+rVV10 relaxation in a fixed cell, 3 runs (8 atoms, 16 k-points, cell with vacuum): from 18 s (4 steps) to 21 s (5 steps) on 4 vCPUs (Intel Xeon), summing to 59 s.", "r²SCAN+rVV10 single point with band energies, 4 runs (8 atoms, 16 k-points, cell with vacuum): from 5 s (bands at 42 k-points) to 10 s (bands at 55 k-points) on 16 vCPUs (AMD EPYC), summing to 29 s.", "r²SCAN+rVV10 single point with band energies, 2 runs (8 atoms, 16 k-points, bands at 10 k-points, cell with vacuum): 17 s each on 4 vCPUs (Intel Xeon).", "HSE06 single point with band energies (8 atoms, 30 k-points, bands at 6 k-points, cell with vacuum): 13 s on 32 vCPUs (AMD EPYC).", "HSE06 single point with band energies (8 atoms, 60 k-points, bands at 8 k-points): 16 s on 16 vCPUs (AMD EPYC).", "r²SCAN+rVV10+SOC single point with band energies, 2 runs (8 atoms, 12 k-points, cell with vacuum): 7 s (with a search for the band edges over many further k-points) and 10 s (bands at 14 k-points) on 16 vCPUs.", "Together these used 38 vCPU-minutes."]}}